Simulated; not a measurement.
{"property": "core-level binding energies and their shifts (XPS)", "surface": "bare W(110)", "species": "SiCl4 (silicon tetrachloride), adsorbed whole. 3 of its Cl are each bonded to 1 W of the surface.", "structure_from": "r²SCAN+rVV10 in our DFT code relaxed it, after a search with a learned potential. It's the lowest structure found in which the adsorbate stays whole, but the search also met a lower product of a reaction. In that functional it lies at -0.73 eV from the clean slab and the free adsorbate.", "series": ["Core levels after adsorption of the chlorosilanes on bare W(110), changing the number of Cl", "Core levels after adsorption of the methylchlorosilanes on bare W(110), changing the number of Cl", "Core levels after adsorption of the compounds SiX4 on bare W(110), changing the ligands", "Core levels after adsorption of the compounds MCl4 on bare W(110), changing the central atom M", "Core levels after adsorption of SiCl4 on the close-packed faces of bare metals, changing the metal", "Core levels after adsorption of SiCl4 on the metals, nitrides and oxides that meet in selective deposition, changing the surface"], "slab": "The slab was cut from the bulk crystal, with 4 atomic layers. The lowest 2 are held at the bulk's places. Here its cell has 64 W, Si and 4 Cl in all, on 1.13 nm², which makes 0.88 of the added species per nm².", "definition": "A binding energy is the energy that takes one electron out of that atom's core shell, with the other electrons relaxed and the nuclei held, as in the main line of an X-ray photoelectron spectrum (XPS). It counts from the Fermi level. For a shift from a gas, the clean face's work function is added. A shift is this line less the other, so that a positive one is a higher binding energy. Its initial-state part is the change in the depth of the shell's Kohn–Sham level without a hole, and its final-state part is the rest, which is negative where the hole is better screened. Satellites, multiplets and vibrations are left out.", "method": "Plane-wave PAW DFT in VASP 6.6.1, in r²SCAN, RPBE and PBEsol, all on that one structure, with a cutoff of 450 eV, real-space projectors, Gaussian smearing of 0.15 eV, a Γ-centred 3×3 mesh, and the Coulomb kernel cut off across the vacuum. The PAW files are W_sv_GW, Si_GW and Cl_GW. Each energy is the difference of two self-consistent total energies, with and without the hole (ΔSCF). The hole is spherical and has no spin, and the rest of the core is frozen. The runs have no spin. The electron goes to the Fermi level. Our own classical correction, for a charge and its mirror image with the calculated dipole, takes out the repulsion of the hole's periodic images. Charges are Bader's, from critic2, and count the hole's own. They're only a rough guide to a shift, since a hole makes its atom's basin swell, and the border between two atoms of one element moves easily. So a species' gain of Bader electrons overstates what the hole draws from the slab, most of all where its atom is bonded to the surface. A bond here is a distance within about 0.4 Å of the sum of two covalent radii.", "scale": "The calculation gives only differences, so each functional is made to match one measured line of each element, which no shift depends on: Si 2p3/2 at 107.1 eV in SiH4 gas (our estimate from the 107.3 eV that Ozaki et al., 2016 give for Si 2p, which we take for the doublet's centre); Cl 2p3/2 at 207.39 eV in HCl gas (as given by Beach, 1985); W 4f7/2 at 31.4 eV from the Fermi level in tungsten (as given by the X-Ray Data Booklet).", "known_errors": "Our lab check was on faces of metals, clean and with atoms or small molecules. r²SCAN missed 19 measured shifts of the substrate's own top atoms by 0.07 eV on average, or 20% of their mean size (RPBE by 0.06 eV and PBEsol by 0.06 eV), and by 0.1 at most, and had the right sign in 15 of the 15 of 0.2 eV or more. It missed 34 binding energies by 0.20 eV on average, or 0.05% (RPBE by 0.26 eV and PBEsol by 0.27 eV), and by 0.7 at most. In a change of those from one species or surface to another it missed by 0.29 eV, or 23% of the changes' mean size. That met our own marks. It had no case like this one, with such a species on this sort of substrate, so these values' errors may be larger. On the molecules by which we chose the PAW files, r²SCAN's shifts differed on average from those of all-electron PySCF, whose whole core relaxes, by 0.18 eV for Si (7%; 6 molecules; 0.11 eV in the final-state part alone), 0.09 eV for Cl (3%; 7 molecules; 0.03 eV in the final-state part alone) and 0.07 eV for W (1%; 4 molecules; 0.03 eV in the final-state part alone). In tests on Al, Cu or Ru, a line moved by 0.02 eV on average and 0.07 at most with the holes twice as far apart, at the same coverage (6 holes, in PBEsol); by 0.01 eV on average and 0.02 at most with a finer k-mesh (6 holes, in PBEsol); by 0.04 eV on average and 0.14 at most with a cutoff of 600 eV and exact projectors (6 holes, in r²SCAN). At the top of a tall species the holes' distance moved one by 0.11 eV. No thicker slab of a metal was tested. No shift of a surface species from a free molecule was checked against measurements, and such a one also has the error of the face's vacuum level. The lines are for this coverage, and include the field of the species in the other cells. In three PBEsol tests outside metals, a quarter of the coverage moved a line by 0.14 to 0.37 eV, or 14 to 27% of the species' change to the vacuum level. A line also depends on its structure: bonds 0.02 Å shorter moved one molecule's Hf 4f by 0.22 eV.", "substrate": {"about": "Its own lines are of a hole in a supercell of 64 atoms of the bulk crystal, at the slab's calculated lattice. The scales' crystals have lattices of their own, so even a pure metal's line can differ a little from the one that sets its scale.", "binding_energy_eV": {"W 4f7/2": {"r²SCAN": 31.39, "RPBE": 31.39, "PBEsol": 31.39}}, "clean_face's_work_function_eV": {"r²SCAN": 4.92, "RPBE": 4.68, "PBEsol": 4.92}, "work_function_with_the_species_in_r²SCAN_eV": 4.04}, "lines": [{"line": "Si 2p3/2", "atom": "Si1", "which_is": "Si in SiCl4, bonded to 4 Cl", "atoms_like_it_with_itself": 1, "bond_lengths_ang": {"Cl": [2.02, 2.04, 2.05, 2.05]}, "height_over_the_clean_face's_outermost_heavy_atom_ang": 3.5, "binding_energy_eV": {"r²SCAN": 103.29, "RPBE": 102.98, "PBEsol": 102.98}, "shifts": [{"from": "free SiCl4's Si bonded to 4 Cl", "eV": {"r²SCAN": -2.0, "RPBE": -2.24, "PBEsol": -2.09}, "initial-state_part_in_r²SCAN_eV": 1.29, "final-state_part_in_r²SCAN_eV": -3.29}], "in_r²SCAN": {"bader_charge_without_and_with_the_hole_e": [2.85, 1.83], "species'_gain_of_bader_electrons_with_the_hole": 1.01, "correction_for_the_hole's_images_already_included_eV": 0.0}}, {"line": "Cl 2p3/2", "atom": "Cl2", "which_is": "Cl in SiCl4, bonded to Si, and to W of the surface", "atoms_like_it_with_itself": 3, "bond_lengths_ang": {"Si": [2.05], "surface W": [2.78]}, "height_over_the_clean_face's_outermost_heavy_atom_ang": 2.8, "binding_energy_eV": {"r²SCAN": 200.76, "RPBE": 200.63, "PBEsol": 200.61}, "shifts": [{"from": "free SiCl4's Cl bonded to Si", "eV": {"r²SCAN": -1.04, "RPBE": -1.29, "PBEsol": -1.17}, "initial-state_part_in_r²SCAN_eV": 1.7, "final-state_part_in_r²SCAN_eV": -2.74}], "in_r²SCAN": {"bader_charge_without_and_with_the_hole_e": [-0.75, -0.17], "species'_gain_of_bader_electrons_with_the_hole": 0.61, "correction_for_the_hole's_images_already_included_eV": -0.01}}, {"line": "Cl 2p3/2", "atom": "Cl3", "which_is": "Cl in SiCl4, bonded to Si", "atoms_like_it_with_itself": 1, "bond_lengths_ang": {"Si": [2.02]}, "height_over_the_clean_face's_outermost_heavy_atom_ang": 5.5, "doubt": "The hole draws much of an electron from the slab, although it lies over 4 Å above the surface. That state may be weak in a spectrum, whose main line would then lie higher.", "binding_energy_eV": {"r²SCAN": 200.77, "RPBE": 200.6, "PBEsol": 200.56}, "shifts": [{"from": "free SiCl4's Cl bonded to Si", "eV": {"r²SCAN": -1.03, "RPBE": -1.32, "PBEsol": -1.22}, "initial-state_part_in_r²SCAN_eV": 1.28, "final-state_part_in_r²SCAN_eV": -2.31}], "in_r²SCAN": {"bader_charge_without_and_with_the_hole_e": [-0.72, -0.1], "species'_gain_of_bader_electrons_with_the_hole": 0.81, "correction_for_the_hole's_images_already_included_eV": -0.1}}, {"line": "W 4f7/2", "atom": "W4", "which_is": "surface W bonded to 10 W, and to Cl of the species", "atoms_like_it_with_itself": 3, "bond_lengths_ang": {"W": "2.71 to 3.19", "species Cl": [2.79]}, "height_over_the_clean_face's_outermost_heavy_atom_ang": 0.0, "binding_energy_eV": {"r²SCAN": 31.2, "RPBE": 31.22, "PBEsol": 31.23}, "shifts": [{"from": "the substrate's own line", "eV": {"r²SCAN": -0.19, "RPBE": -0.17, "PBEsol": -0.16}, "initial-state_part_in_r²SCAN_eV": -0.01, "final-state_part_in_r²SCAN_eV": -0.18}], "in_r²SCAN": {"bader_charge_without_and_with_the_hole_e": [0.04, -0.54], "correction_for_the_hole's_images_already_included_eV": 0.0}}], "agreement_of_the_functionals": {"shifts_whose_sign_they_agree_on": 4, "shifts_whose_sign_they_disagree_on": 0, "their_mean_span": "0.21 eV, or 19% of the shifts' mean size"}, "clean_face's_top_atoms'_binding_energies_in_r²SCAN_eV": ["W bonded to 10 W, 0.0 Å deep: 31.16", "W bonded to 14 W, 2.2 Å deep: 31.40"], "structure": {"about": "In Å, with z along the outward normal. The atoms with lines are numbered, and the rest of the species and the slab's nearest atoms follow.", "cell_ang": [[10.951, 0.0, 0.0], [-3.65, 10.325, 0.0], [0.0, 0.0, 23.0]], "atoms": ["Si1 0.00 0.00 0.00", "Cl2 1.74 0.83 -0.69", "Cl3 0.03 -0.02 2.02", "W4 -0.32 -1.73 -3.47", "Cl -0.21 -1.91 -0.69", "Cl -1.57 1.11 -0.68", "W 0.59 -0.42 -5.67", "W -1.23 -3.00 -5.68", "W 0.60 -4.31 -3.53", "W 2.44 -1.73 -3.55", "W -3.07 -1.72 -3.53", "W -1.24 0.88 -3.48", "W 1.52 0.87 -3.47", "W 1.51 -3.00 -5.68", "W -2.13 -0.43 -5.67", "W -2.14 -4.31 -3.52"]}, "run_times": ["the ground state of a slab in VASP, in PBEsol and then RPBE and then r²SCAN (69 atoms): 5,316 s on 16 vCPUs (AMD EPYC).", "a core hole of a slab in VASP, in PBEsol and then RPBE and then r²SCAN, 4 runs (69 atoms): 2,773 to 9,784 s each on 16 vCPUs (AMD EPYC)."]}